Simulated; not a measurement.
{"title": "Cl₂ breaking its Cl–Cl bond, on bare IrO₂(110)", "sort": "an etchant's dissociation", "process": "chemical etching, by neutral molecules or atoms in a vacuum, with no ions, light or solvent", "equation": "the surface + Cl₂(g) → 2 Cl (each on 1 Ir)", "notation": "A star marks an atom that is bound to the rest of the solid, a dot a dangling bond, and (g) one molecule or atom in the gas.", "surface": "bare IrO₂(110).", "molecules": ["Cl₂, chlorine"], "series": [{"series": "A molecule breaks one of its bonds on a bare surface (the surface: bare IrO₂(110))", "what_changes": "the etchant", "here": "Cl₂"}, {"series": "A molecule breaks one of its bonds on a bare surface (the etchant: Cl₂)", "what_changes": "the surface and its site", "here": "bare IrO₂(110)"}], "method": {"slab": "The slab was cut from the bulk crystal, with 3 trilayers. The lowest is held at the bulk's places. For this record DFT relaxed all but the 36 held atoms of the slab's 108 (Ir₃₆O₇₂), in a periodic cell of 11.40 by 11.40 Å at 113° (1.20 nm²) that is 25 Å high.", "dft": "Plane-wave PAW DFT, with a cutoff of 570 eV (around which the plane waves fade out), a 3×3 mesh of k-points centred on Γ, Gaussian smearing of 0.2 eV and a dipole correction. Each gas is one molecule in a box, at the same cutoff. Structures were converged on r²SCAN+rVV10's own forces, to 0.03 eV/Å unless a doubt says otherwise, by our optimiser, in which a learned potential only chooses the next point. Each energy is then a single point with a search for lower electronic states, magnetic ones included. The values in rev-vdW-DF2 and RPBE are such single points on r²SCAN+rVV10's structures, and not those methods' own minima or saddles. RPBE has no dispersion term, so can put a state that dispersion binds, as it does a large adsorbed molecule, far too high.", "search": "Paths were searched with the potential PET-MAD (PET-MAD-S 1.6, learned from r²SCAN without spin), with D3(BJ) added. From 4 choices of reacting atoms it relaxed 80 poses with the bonds half made, tried to climb from 16 of them to saddles, and drove the bonds from 10 other starts, and found 10 paths, repeats included. The choices were of these sorts: with only Cl drawn to Ir; with Cl drawn to Ir and Cl to O; with Cl drawn to Ir and Cl to Ir. 3 of the lowest paths were then tried in DFT. The record gives one that runs downhill from the gas if there is one, and otherwise the lowest, preferring those without side reactions. Each saddle has a negative curvature in DFT, and was followed down on both sides. A lower path, or another reaction altogether, may exist. Any barrier between the gas and the path's start wasn't searched for in DFT. Beside those counts, a second search from 39 new starts, with another learned potential, offered DFT two further paths. The path that is given came from it. The lowest product was sought from poses of the whole gas, and then by 381 relaxations in another learned potential, with the fragments set down at random sites or as in like cases' products. DFT relaxed 4 of the forms that those searches gave. The times that are listed leave out those searches' runs on the potentials.", "zero_point_terms": "They are harmonic, from the vibrations of 8 atoms at and around the reacting bonds, with all the others held.", "warnings": "The optimiser's points go through the program's interface for dynamics, which can warn of a trajectory's energy whenever the search jumps to an unrelated structure. A real change of electronic state at a given structure shows against its single point, and is then listed as a doubt."}, "known_errors": ["This sort of step hasn't been checked against measurements. Where 17 saddles from the same search were set against experiments, mostly for small molecules on silicon and metals, r²SCAN+rVV10's energy from the gas was off by 0.38 eV on average (70% of their mean size), and too low in 16. In a related check of 14 measured bonds of H, O, Cl and I atoms to metals, r²SCAN+rVV10 overbound by a mean 12% (28% in the four with a halogen), where RPBE erred by 5%.", "In a random 44 steps with a whole barrier, a harder search from another seed moved that by a mean 0.04 eV (3%), and lowered no highest saddle by over 0.05 eV, but in two it found only a barrier 0.3 or 0.5 eV (5 or 48%) higher. Of eight with a partial or stray path, it lowered one by 1.05 eV (75% of those barriers' mean). Of 11 with no barrier, it gave a saddle in one. ", "Energies are electronic ones, extrapolated to no smearing, with no zero-point, thermal or entropy terms and no spin–orbit coupling. They hold for this slab and coverage, and the slab's size wasn't varied for this case."], "doubts": ["Some of these results are doubtful; see the notes after them."], "reacting_bonds": {"mechanism_searched": "One Cl–Cl bond parts. The halves were drawn towards open atoms of the surface, but are free to end anywhere, or to part further.", "site_and_mechanism": "with only Cl drawn to Ir", "bonds_to_break": ["Cl109–Cl110"], "pairs_that_the_search_drew_together": ["Ir79–Cl109"]}, "outcome": "One saddle was found on the path. The lowest product found is another form of 2 Cl (each on 1 Ir).", "values": [{"quantity": "barrier", "definition": "The energy of the saddle less that of the path's start.", "eV": {"r²SCAN+rVV10": 0.03, "rev-vdW-DF2": 0.04, "RPBE": 0.08}, "agreement": "The slab's 2 methods with dispersion span 0.01 eV.", "zero_point_term_to_add_eV": {"r²SCAN+rVV10": 0.0}}, {"quantity": "saddle's energy from the gas", "definition": "The energy of the saddle less that of the reactants apart. It's negative where the saddle lies below the gas's level.", "eV": {"r²SCAN+rVV10": -1.58, "rev-vdW-DF2": -1.43, "RPBE": -0.65}, "agreement": "The slab's 2 methods with dispersion agree on the sign, and span 0.15 eV, or 9% of r²SCAN+rVV10's value. RPBE, without dispersion, has the same sign as r²SCAN+rVV10.", "zero_point_term_to_add_eV": {"r²SCAN+rVV10": 0.03}}, {"quantity": "reverse barrier", "definition": "The energy of the saddle less that of the path's end.", "eV": {"r²SCAN+rVV10": 2.61, "rev-vdW-DF2": 2.38, "RPBE": 2.27}, "agreement": "The slab's 2 methods with dispersion span 0.23 eV, or 9% of r²SCAN+rVV10's value.", "zero_point_term_to_add_eV": {"r²SCAN+rVV10": -0.02}}, {"quantity": "adsorption energy", "definition": "The energy of the path's start less that of the reactants apart. It's negative where the gas binds, before it reacts. Only places near the reacting sites were searched.", "eV": {"r²SCAN+rVV10": -1.61, "rev-vdW-DF2": -1.47, "RPBE": -0.73}, "agreement": "The slab's 2 methods with dispersion agree on the sign, and span 0.14 eV, or 9% of r²SCAN+rVV10's value. RPBE, without dispersion, has the same sign as r²SCAN+rVV10.", "zero_point_term_to_add_eV": {"r²SCAN+rVV10": 0.04}}, {"quantity": "reaction energy", "definition": "The energy of the path's end less that of the reactants apart. It's negative where the step releases energy. The product is the minimum in which this path ends, and may not be the lowest.", "eV": {"r²SCAN+rVV10": -4.19, "rev-vdW-DF2": -3.8, "RPBE": -2.91}, "agreement": "The slab's 2 methods with dispersion agree on the sign, and span 0.39 eV, or 9% of r²SCAN+rVV10's value. RPBE, without dispersion, has the same sign as r²SCAN+rVV10.", "zero_point_term_to_add_eV": {"r²SCAN+rVV10": 0.06}}, {"quantity": "reaction energy to the lowest product found", "definition": "The energy of the same bond's splitting, to the lowest product found, which DFT met as it tried other paths and adsorbed forms, and relaxed again. No path to that product was calculated. This case's series take this value. In it Cl109 is bonded to Ir79; Cl110 is bonded to Ir83.", "eV": {"r²SCAN+rVV10": -4.34, "rev-vdW-DF2": -3.95, "RPBE": -3.11}, "agreement": "The slab's 2 methods with dispersion agree on the sign, and span 0.39 eV, or 9% of r²SCAN+rVV10's value. RPBE, without dispersion, has the same sign as r²SCAN+rVV10."}], "rate_constants": {"about": "log₁₀ of rates in s⁻¹ over one saddle at one site, by harmonic transition-state theory. Each takes its method's energies, and r²SCAN+rVV10's quantum vibrations of the atoms that the zero-point terms cover, with those under 50 cm⁻¹ raised to that. The spread is that of the methods with dispersion. It isn't the whole error, since tunnelling, other paths, anharmonic motion and the other atoms' entropy are left out. None is given where a barrier is too low for the theory, or from a molecule that the method binds by under 3kT. They haven't been checked against measurements, and aren't rates of growth or etching.", "tables": [{"of": "From the path's start over the saddle. The molecule can desorb instead, so this doesn't rank gases by how readily they react.", "rates": [{"celsius": 25, "log10_per_second": {"r²SCAN+rVV10": null, "rev-vdW-DF2": 11.6, "RPBE": 10.9}}, {"celsius": 250, "log10_per_second": {"r²SCAN+rVV10": null, "rev-vdW-DF2": 11.9, "RPBE": 11.5}}, {"celsius": 600, "log10_per_second": {"r²SCAN+rVV10": null, "rev-vdW-DF2": 12.0, "RPBE": 11.8}}]}, {"of": "Backwards from the path's end over the saddle.", "rates": [{"celsius": 25, "log10_per_second": {"r²SCAN+rVV10": -31.0, "rev-vdW-DF2": -27.1, "RPBE": -25.3}, "spread_in_decades": 3.9}, {"celsius": 250, "log10_per_second": {"r²SCAN+rVV10": -12.1, "rev-vdW-DF2": -9.9, "RPBE": -8.8}, "spread_in_decades": 2.2}, {"celsius": 600, "log10_per_second": {"r²SCAN+rVV10": -2.0, "rev-vdW-DF2": -0.7, "RPBE": -0.1}, "spread_in_decades": 1.3}]}]}, "notes": ["In the potential, 10 of the 10 paths that were found reached the product with no saddle.", "In rev-vdW-DF2 the atoms' moments differ much from r²SCAN+rVV10's in the path's end.", "In RPBE the atoms' moments differ much from r²SCAN+rVV10's in the path's end."], "states": {"about": "All of these are r²SCAN+rVV10's, unless a key names another method. An atom's number is its place in the cell, and a bonded neighbour is any atom within about 1.3 times the sum of the covalent radii, which at a saddle can be a mere contact. Energies count from the surface before the step, with any arriving gas far away. An imaginary wavenumber is from DFT's curvature along a direction that the optimiser's model gave, so its size is a lower limit. Atoms' moments are Hirshfeld's. Where a molecule has no bound empty level, its LUMO is a state of its box. A d band's centre is taken from 10 eV below the Fermi level to 5 eV above. The dipole is the whole cell's, and is positive where its positive end is on top.", "in_order": [{"state": "the surface before the step", "is": "a minimum", "bonded_neighbours_Å": {"Ir79": "O67 1.92, O100 1.99, O101 1.99, O93 2.00, O91 2.00"}, "bader_charges_e": {"Ir79": 1.64}, "work_function_eV": 6.09, "d_band_centres_from_the_fermi_level_eV": {"Ir79": -2.06}, "dipole_e_Å": -0.02}, {"state": "the arriving gas", "is": "a molecule of Cl₂", "lengths_Å": {"Cl109–Cl110": 1.99}, "bonded_neighbours_Å": {"Cl109": "Cl110 1.99", "Cl110": "Cl109 1.99"}, "bader_charges_e": {"Cl109": 0.0, "Cl110": 0.0}, "homo_lumo_gap_eV": {"r²SCAN+rVV10": 3.47}}, {"state": "the path's start", "is": "a minimum", "energy_eV": -1.61, "lengths_Å": {"Cl109–Cl110": 2.16, "Ir79–Cl109": 2.27}, "bonded_neighbours_Å": {"Ir79": "O67 1.97, O91 2.00, O101 2.01, O93 2.01, O100 2.01, Cl109 2.27", "Cl109": "Cl110 2.16, Ir79 2.27", "Cl110": "Cl109 2.16"}, "bader_charges_e": {"Ir79": 1.69, "Cl109": -0.01, "Cl110": -0.09, "sum over the atoms from the gas": -0.1}, "work_function_eV": 6.14, "dipole_e_Å": -0.05}, {"state": "the saddle", "is": "a saddle", "energy_eV": -1.58, "lengths_Å": {"Cl109–Cl110": 2.2, "Ir79–Cl109": 2.25}, "imaginary_wavenumber_per_cm": 31, "bonded_neighbours_Å": {"Ir79": "O67 1.97, O91 1.99, O101 2.00, O93 2.01, O100 2.02, Cl109 2.25", "Cl109": "Cl110 2.20, Ir79 2.25", "Cl110": "Cl109 2.20"}, "bader_charges_e": {"Ir79": 1.7, "Cl109": -0.03, "Cl110": -0.11, "sum over the atoms from the gas": -0.14}, "work_function_eV": 6.18, "dipole_e_Å": -0.08}, {"state": "the path's end", "is": "a minimum", "energy_eV": -4.19, "lengths_Å": {"Cl109–Cl110": 3.51, "Ir79–Cl109": 2.26}, "bonded_neighbours_Å": {"Ir79": "O93 1.99, O67 1.99, O100 1.99, O91 1.99, O101 2.00, Cl109 2.26", "Cl109": "Ir79 2.26", "Cl110": "Ir80 2.26"}, "bader_charges_e": {"Ir79": 1.75, "Cl109": -0.35, "Cl110": -0.35, "sum over the atoms from the gas": -0.7}, "moments_muB": {"cell": 2.82, "Ir79": 0.21, "Cl109": 0.08, "Cl110": 0.08}, "work_function_eV": 6.71, "dipole_e_Å": -0.45, "other_bonds_since_the_reactants": "Ir80–Cl110 formed"}]}, "structures": {"about": "Positions in Å of the reacting groups and the atoms that hold them, with the vacuum along +z. The minima and saddles are r²SCAN+rVV10's. The slab is periodic in its plane, so two bonded atoms may be printed a cell apart.", "the path's start": "O67 7.90 6.14 11.58; Ir79 7.78 5.97 13.54; Ir80 10.42 4.23 13.45; O91 9.78 6.11 13.61; O93 7.14 7.87 13.61; O100 5.78 5.86 13.43; O101 8.45 4.08 13.43; Cl109 7.51 5.54 15.75; Cl110 8.50 6.93 17.06", "the saddle": "O67 7.88 6.14 11.58; Ir79 7.82 5.98 13.55; Ir80 10.44 4.24 13.45; O91 9.80 6.12 13.57; O93 7.16 7.88 13.62; O100 5.80 5.87 13.45; O101 8.47 4.09 13.43; Cl109 7.70 5.60 15.76; Cl110 9.55 6.22 16.79", "the path's end": "O67 7.88 6.09 11.56; Ir79 7.82 6.04 13.55; Ir80 10.46 4.28 13.55; O91 9.81 6.16 13.56; O93 7.18 7.92 13.51; O100 5.83 5.90 13.46; O101 8.47 4.15 13.51; Cl109 7.65 6.09 15.80; Cl110 10.57 4.14 15.80"}, "notes_on_the_results": {"doubts": ["This thin slab shears by about 0.2 Å across its rows, which a thick one may not.", "The single point of the lowest product has a force of 0.10 eV/Å, where the run that made its structure had 0.02. That run had no spin, and the single point has moments.", "At the saddle none of the step's own bonds is clearly forming or breaking: each is either well beyond a bond's length or little changed by the unstable mode, in which Cl110 moves most. So it's either a very loose saddle or that of another motion on the way, such as a group's turning. Values that rest on it are this path's, and a better path may lie lower."]}, "run_times": ["search for the step's paths with the learned potential PET-MAD and D3(BJ) (110 atoms): 1,040 s on 16 vCPUs (Intel Xeon).", "starts for a second search with the learned potential PET-MAD and D3(BJ) (110 atoms): 266 s on 8 vCPUs (AMD EPYC).", "searches for saddles and their ends with a learned potential, and not DFT (110 atoms): 37 s on one shared H100.", "single points on a second search's paths with the learned potential PET-MAD and D3(BJ) (110 atoms): 104 s on 4 vCPUs (AMD EPYC).", "r²SCAN+rVV10 relaxation, with the learned potential PET-MAD choosing the steps, 8 runs (108 to 110 atoms): 142 to 508 s each on 16 vCPUs (AMD EPYC, AMD EPYC 9755, Intel Xeon, Intel Xeon Platinum 8488C).", "r²SCAN+rVV10 single point, with a search for lower electronic states, 11 runs (108 to 110 atoms): 1,418 to 12,493 s each on 16 vCPUs (AMD EPYC, AMD EPYC 9755, Intel Xeon, Intel Xeon 6975P-C, Intel Xeon Platinum 8488C).", "r²SCAN+rVV10 relaxation of a molecule in the DFT code, with the learned potential PET-MAD choosing the steps (2 atoms): 18 s on 8 vCPUs (AMD EPYC).", "r²SCAN+rVV10 single point of a molecule in the DFT code, with a search for lower electronic states (2 atoms): 18 s on 8 vCPUs (AMD EPYC).", "r²SCAN+rVV10 search for saddles and their ends in the DFT code, with the learned potential PET-MAD choosing the steps (110 atoms): 10,877 s on 16 vCPUs (AMD EPYC).", "rev-vdW-DF2 single point, with a search for lower electronic states (110 atoms): 225 s on 32 vCPUs (AMD EPYC).", "RPBE single point, with a search for lower electronic states (110 atoms): 610 s on 32 vCPUs (Intel Xeon).", "rev-vdW-DF2 single point of a molecule in the DFT code, with a search for lower electronic states (2 atoms): 14 s on 8 vCPUs (AMD EPYC).", "RPBE single point of a molecule in the DFT code, with a search for lower electronic states (2 atoms): 6 s on 8 vCPUs (AMD EPYC).", "rev-vdW-DF2 single point, with a search for lower electronic states (108 atoms): 383 s on 16 vCPUs (AMD EPYC).", "RPBE single point, with a search for lower electronic states (108 atoms): 1,458 s on 16 vCPUs (Intel Xeon).", "rev-vdW-DF2 single points on 3 structures in the DFT code, with a search for lower electronic states (110 atoms): 1,070 s on 32 vCPUs (AMD EPYC 9755).", "RPBE single points on 3 structures in the DFT code, with a search for lower electronic states (110 atoms): 1,332 s on 32 vCPUs (AMD EPYC).", "r²SCAN+rVV10 force constants by finite differences in the DFT code, 4 runs (108 to 110 atoms): 1,403 to 2,916 s each on 16 vCPUs (AMD EPYC, Intel Xeon).", "r²SCAN+rVV10 force constants by finite differences in the DFT code (2 atoms): 26 s on 8 vCPUs (AMD EPYC)."]}